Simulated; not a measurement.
{"formula": "Y2O3", "space_group": "Pnma", "property": "point defect", "of": {"defect": "C on O's site", "site": ["O", "4c", 0.1287, 0.25, 0.7806]}, "method": {"name": "r²SCAN supercell at one k-point, searched from several starting structures in PBEsol, corrected for its size, and set against HSE06's band edges", "program": "VASP 6.6.1, with our DFT code for the band edges and the permittivity, and pydefect 0.10.1 for the correction", "known_error": "Twenty-four acceptors' levels were 0.26 eV from measured ones on average, and mostly too deep; formation energies were 0.5 eV off for Schottky and Frenkel pairs, nearly all in halides, and a like calculation of neutral oxygen vacancies was 0.8 eV off."}, "notes": ["No charge more positive than +4 was calculated, though it may reach one, so a level may be missing, and the formation energy too high. Each charge's spin was chosen at a k-point that splits degenerate levels, and in PBEsol unless another came close there, so a higher one may be the true one. Only the nearest neighbours are listed, so longer bonds may be left out. HSE06 often makes so wide a gap too narrow, by a few tenths of an eV or, in the widest, by over 2 eV, so levels may lie further from one edge or both than is given, and one just inside the true gap may be missed. The edges' error also passes into the formation energies of charged states, and of those with a shallow or localised carrier.", "The remaining notes are on the crystal's structure and ground state.", "The gap in r²SCAN is typically 20 to 30% too narrow, by our tests."], "caution": "Some of these results are doubtful; see the notes after them.", "values": {"host_band_gap_eV": 4.28, "stable_charges": [4, 1, 0, -1, -2], "further_charges_may_be_stable": true, "transition_levels": [{"charges": "+4/+1", "above_valence_band_eV": 2.27, "below_conduction_band_eV": 2.0}, {"charges": "+1/0", "above_valence_band_eV": 2.82, "below_conduction_band_eV": 1.46}, {"charges": "0/-1", "above_valence_band_eV": 3.16, "below_conduction_band_eV": 1.12}, {"charges": "-1/-2", "above_valence_band_eV": 3.5, "below_conduction_band_eV": 0.78}], "formation_energy_with_fermi_level_at_valence_band_top_eV": {"+4": -6.64, "+3": -4.3, "+2": -2.05, "+1": 0.18, "0": 3.0, "-1": 6.15, "-2": 9.65}, "formation_energy_with_fermi_level_in_mid_gap_eV": null, "growth_for_these_energies": {"favours_the_defect": "most", "chemical_potentials_from_elements_at_0_K_eV": {"C": -0.09, "O": -5.56}, "in_equilibrium_with": ["solid Y₄C₇ from the Materials Project", "solid Y₂CO from Alexandria"]}, "unpaired_electrons": {"+4": 0, "+1": 1, "0": 0, "-1": 1, "-2": 0}, "capture_of_a_carrier": {"charge_before": 1, "captures": "hole", "zero_phonon_line_eV": 2.22, "relaxation_energy_eV": 1.01, "mean_phonon_energy_meV": 64, "huang_rhys_factor": 15.6, "classical_barrier_to_nonradiative_capture_eV": 0.37, "emission_peak_if_radiative_eV": 1.22, "emission_width_at_300_K_eV": 0.65}}, "structure": {"cell": {"a": 5.975, "b": 3.315, "c": 12.926}, "sites": [["Y", "4c", 0.1822, 0.25, 0.198], ["Y", "4c", 0.2594, 0.25, 0.9492], ["O", "4c", 0.0255, 0.25, 0.3916], ["O", "4c", 0.1287, 0.25, 0.7806], ["O", "4c", 0.3614, 0.25, 0.5631]], "relaxed_in": "r²SCAN", "starting_structure": "a calculated one from the Materials Cloud three-dimensional crystals database, as copied in the data set Massive Atomic Diversity"}, "ground_state": {"method": "r²SCAN", "program": "our DFT code", "energy_above_hull_meV_per_atom": 101, "magnetic_order": "none"}, "notes_on_the_results": {"notes": ["Charges from +4 to −2 were calculated, in a supercell of 120 atoms whose images lie 11.6 Å apart. There, at one mean-value k-point, away from Γ, VASP relaxed 25 defect structures with PBEsol, and then, with r²SCAN, the best at each charge that the defect held. A relaxation stops, often at its first step in the second functional, once it is predicted to gain under 4 meV more in the first or 8 meV in the second, and that gain is counted. One that runs out of steps may have up to 50 meV left. The size correction (after Kumagai and Oba) uses a static permittivity of 20 to 31 by axis. Of three sites it is on the one that is lowest at a charge of −2, by 0.34 and 0.78 eV in PBEsol. Its other charges were started only there, and on another site its levels may differ.", "Aligned by the mean electrostatic potential, HSE06's valence-band top lies 0.76 eV below r²SCAN's, and its conduction-band bottom 0.21 eV above r²SCAN's, whose gap is 3.30 eV with the supercell's settings. Unless it is said below, a deep level stays put while those edges move, so its depth changes by that edge's shift.", "The level (+4/+1) takes more than one electron at once, but there the charge +3 lies 0.07 eV higher and +2 lies 0.05 eV higher, so near that a negative U isn't shown.", "At a charge of −2, it has 5 Y at 2.25 to 2.43 Å and 1 O at 2.69 Å, where O had 5 Y at 2.27 to 2.50 Å and 1 O at 2.57 Å. At a charge of −1, with one unpaired electron and 49% of the atoms' spin on one C, it has 5 Y at 2.35 to 2.43 Å and 1 O at 2.50 Å, where O had 5 Y at 2.27 to 2.50 Å and 1 O at 2.57 Å. At a charge of 0, it has 1 O at 1.60 Å and 3 Y at 2.34 to 2.38 Å, where O had 5 Y at 2.27 to 2.50 Å and 1 O at 2.57 Å (of which 2 Y are now 2.51 Å away), and lies 0.4 Å off the site. At a charge of +1, with one unpaired electron and 50% of the atoms' spin on one C, it has 1 O at 1.45 Å and 3 Y at 2.41 to 2.44 Å, where O had 5 Y at 2.27 to 2.50 Å and 1 O at 2.57 Å (of which 2 Y are now 2.59 Å away), and lies 0.5 Å off the site. At a charge of +4, it has 2 O at 1.35 Å, where O had 5 Y at 2.27 to 2.50 Å and 1 O at 2.57 Å (of which 5 Y are now 2.47 to 4.09 Å away and 1 O is now 3.42 Å away), and lies 1.6 Å off the site.", "At a charge of +1 the defect can capture a hole from the valence-band top, which frees 2.22 eV. The atoms then move, by 2.5 amu^½ Å in mass-weighted distance, and give 1.01 eV to phonons, so the emission peaks at 1.22 eV. Of that relaxation, 0.30 eV is the correction for the cell's size, mostly for the ions' polarisation beyond it. The motion and its forces are only those within the cell. By the forces that set off that motion, the phonons' mean energy is 64 meV, and so the Huang–Rhys factor is 16. That makes the band 0.60 eV wide at half its height in the cold, and 0.65 eV at 300 K. The two states' parabolas cross 0.37 eV up, which is the classical barrier to capture without light. Any error in HSE06's gap passes into these energies. This capture is at the level (+2/+1), 2.22 eV above the valence-band top and 2.05 eV below the conduction-band bottom. That isn't among the levels above, since the state at a charge of +2 misses being stable by 0.05 eV where it comes nearest. In that state, with two unpaired electrons and 49% of the atoms' spin on one C, it has 1 O at 1.34 Å and 3 Y at 2.49 to 2.53 Å, where O had 5 Y at 2.27 to 2.50 Å and 1 O at 2.57 Å (of which 2 Y are now 2.65 Å away), and lies 0.5 Å off the site, and one O atom has moved 0.8 Å towards the defect's site. Stiff modes rule the phonons' mean energy, so the Huang–Rhys factor is a lower bound. The hole is taken from its band's edge, though by this method it first traps itself in this crystal, by 0.57 eV, which would lower the zero-phonon line by as much. In our tests in GaN, this method's emission peaks were 0.15 to 0.9 eV too low.", "These numbers aren't settled, and are only for information. In mid-gap the formation energy came out at 1.91 eV.", "O₂ is taken as no richer than at 1000 K and 1 bar, and all else is at 0 K. With the Fermi level less than 1.66 eV above the valence-band top its energy is below zero, so it would form until it had pushed the Fermi level back.", "The remaining notes are on the crystal's structure and ground state.", "The crystal lies 101 meV per atom above another structure of this formula, a measured one (COD 1513300) in space group Ia-3."]}, "run_times": {"this_property": ["Our DFT code, r²SCAN single point (20 atoms, 36 k-points): 11 s on 4 vCPUs (AMD EPYC).", "Our DFT code, HSE06 single point with band energies (20 atoms, 24 k-points, bands at 2 k-points): 54 s on 16 vCPUs (AMD EPYC).", "Our DFT code, r²SCAN single point with band energies (20 atoms, 135 k-points, bands at 4 k-points): 18 s on 4 vCPUs (AMD EPYC).", "Our DFT code, r²SCAN DFPT Γ-point phonons, permittivity and Born charges with their ground state (20 atoms, 36 k-points, further k-points of its own for the field's response): 48 s on 16 vCPUs (AMD EPYC).", "pydefect, finite-size charge corrections, 30 runs: 2 to 3 s each on 4 vCPUs (AMD EPYC), summing to 68 s.", "Its runs, timed or not, include those on the perfect crystal, and any on an element, but not those behind its hull of competing phases."]}}